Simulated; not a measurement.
{"formula": "Co3Ir", "space_group": "Pmmn", "property": "band gap", "method": {"name": "HSE06, without phonons or spin–orbit coupling", "program": "dft", "known_error": "In our tests HSE06 closed several narrow gaps, of up to 0.3 eV, and an optical one of 0.75 eV. A zero can also be false where the real crystal has a lower symmetry."}, "notes": ["The remaining notes are on the crystal's structure and ground state.", "r²SCAN puts the magnetic metals Cr, Fe and Co too low in energy beside many of their compounds, so one that has been made can seem unstable, most of all where that element is among its competing phases.", "The magnetic orders were compared without spin–orbit coupling, which is strong on Ir, and can change which is lowest.", "r²SCAN can give a metal moments that are too large, or that the real one lacks, and can choose the wrong order."], "values": {"band_gap_eV": 0.0}, "structure": {"origin_choice": 2, "cell": {"a": 4.127, "b": 5.147, "c": 4.437}, "sites": [["Co", "2a", 0.25, 0.25, 0.1783], ["Co", "4e", 0.25, 0.4989, 0.6631], ["Ir", "2b", 0.25, 0.75, 0.165]], "relaxed_in": "r²SCAN", "starting_structure": "a calculated one from the Alexandria database"}, "ground_state": {"method": "r²SCAN", "program": "dft", "energy_above_hull_meV_per_atom": 19, "band_gap_eV": 0.0, "band_gap_with_spin_orbit_eV": 0.0, "magnetic_order": "ferromagnetic"}, "notes_on_the_results": {"notes": ["Neither spin has a gap at the Fermi level in HSE06."]}, "run_times": {"this_property": ["HSE06 single point with band energies (8 atoms, 192 k-points, bands at 11 k-points, spin-polarised): 71 s on 16 vCPUs (AMD EPYC).", "HSE06 single point (8 atoms, 192 k-points, spin-polarised): 58 s on 16 vCPUs (AMD EPYC).", "Together these used 34 vCPU-minutes."]}}